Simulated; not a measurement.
{"fragment": "(CH3)2NNH2", "formula": "C2H8N2", "covered_by": "CH2CHCH2*, 3 in the cell, or 2.7 a nm²", "face": "Mo(110)", "about": "Part of a network of reactions for the thermal atomic layer deposition of Mo on itself. The slab was cut from the crystal at rev-vdW-DF2's lattice (a = 3.149 Å), and is 6.7 Å thick, with its lowest 50% of atoms held. In rev-vdW-DF2's tests of this slab with Cl, CO and an adatom, a finer k-mesh than the energies' moved an energy of adsorption by up to 0.03 eV (1.5%), a wider cell (where the site was the same) by 0.02 eV (0.8%), and more held layers by 0.02 eV (0.9%), where the percentages are of those energies' mean size. ", "method": "Plane-wave PAW DFT in our DFT code. rev-vdW-DF2 made the structures and vibrations, from starts that learned potentials proposed, and r²SCAN+rVV10, optB88-vdW and RPBE are single points on those structures. optB88-vdW is close kin to rev-vdW-DF2, so their agreement shows little. RPBE has no dispersion, so it binds large fragments too weakly, to the slab and to each other. A star marks what is adsorbed. Energies are electronic, with no zero-point energy unless they say so. PET-MAD ran with D3 dispersion. The slab is Mo64, with its lowest 32 atoms held, in a cell of 1.12 nm² by 25 Å, with a dipole correction. Its k-mesh is 2×2 shifted for structures and 3×3 for energies, which are extrapolated from a Gaussian smearing of 0.2 eV. Each energy had a search for lower electronic states. rev-vdW-DF2's also tested for a magnet, and the other methods have spin only where it found one. In a bond or a structure the slab's atoms are marked (s) and the layer's (l), and z is from the slab's highest atom under the layer alone. Atoms count as bonded within 1.22 times the sum of their covalent radii plus 0.1 Å, and hollows of different stacking aren't told apart. Wavenumbers are with the slab held still, so by the reduced mass the stretch of a bond to one of its atoms is too low, by up to about half where that atom is much the lighter. The layer is held still too, so the stretch of a heavy atom's bond to one of its light atoms can be several times too low. The layer's copies are spectators, and whatever the equation names is added to them. Every structure has that same count, which stay whole on the slab but are arranged anew, and its energy is taken against the layer alone, as its own search arranged it, which needn't be the lowest way. What is added can squeeze the spectators into the rest of a small cell, which can cost more than on a wide face at this coverage. Only a metal atom that is added, bare or in a complex, may bond to spectators, and not if one of its ligands is their like. Any other bond to one counts as another species, and so as another step. Whether such a layer would form, or last at a process's temperature, isn't tested here.", "the_layer_alone_in_rev-vdW-DF2": {"copies_by_their_bonds": {"C to 1 Mo; C to 2 Mo; C to 3 Mo; H to 1 Mo (×2)": 2, "C to 1 Mo; C to 3 Mo (×2); H to 1 Mo (×2)": 1}}, "known_errors": ["Against 9 binding energies of H, O and small molecules on Ru, Rh and Ir, derived from measurements, the mean absolute error was 0.33 eV (29% of the mean size) in rev-vdW-DF2, 0.49 (43%) in r²SCAN+rVV10, 0.33 (29%) in optB88-vdW and 0.29 (25%) in RPBE. In rev-vdW-DF2, all of them were too strong. RPBE's error is mostly that of NH₃ and two alkanes, which it binds too weakly or not at all. In rev-vdW-DF2, 7 differences between them of over 0.2 eV (0.61 on average) were 25% off, and 100% had the right sign. So rev-vdW-DF2 missed our pass mark (0.2 eV and 25%, with differences under 50% off and 85% right in sign). Trends between faces are barely tested. No measured case had a halogen, a precursor or a large ligand, or was on Mo or a compound.", "That check is of clean faces. Among spectators only two values were checked, water's binding among O on Ru and CO's barrier to burning among O on Rh (with 0.44 of a layer, against the measured 0.5), and the mean absolute error was 0.18 eV (20% of the mean size) in rev-vdW-DF2, 0.33 (37%) in r²SCAN+rVV10, 0.18 (21%) in optB88-vdW and 0.27 (30%) in RPBE. These are too few for a pass.", "A lower arrangement may exist. A fragment that is no step's reactant has seldom had such a start.", "Of 161 random states and tops on covered faces, a search twice as long from another seed found one lower by over 0.1 eV for 29 (18%), by 1.12 eV at most, and only a higher one for 25. It found one for 1 of the 2 that had none.", "In 14 random cases with no spin in the narrower cells, VASP's r²SCAN+rVV10 gave the saddles' heights over their two ends within 0.008 eV of this program's on average (1.0% of their mean size), and 0.04 eV at worst."], "search": "The learned potential PET-MAD relaxed 72 starts, and then 48 changes to the lowest. Another learned potential relaxed the lowest again. DFT relaxed 5 of the proposed structures.", "reaction": "(CH3)2NNH2(g) → (CH3)2NNH2*", "its_energy_eV": {"covered": {"rev-vdW-DF2": -0.99, "r²SCAN+rVV10": -1.11, "optB88-vdW": -1.09, "RPBE": 0.04, "range": "1.15 eV, 142% of their mean size (0.12 eV without RPBE)", "signs": "differ, but only by RPBE's"}, "clean": {"rev-vdW-DF2": -1.78, "r²SCAN+rVV10": -1.97, "optB88-vdW": -1.8, "RPBE": -0.61}}, "rise_from_the_clean_face_eV": {"rev-vdW-DF2": 0.79, "r²SCAN+rVV10": 0.87, "optB88-vdW": 0.72, "RPBE": 0.65, "range": "0.22 eV, 29% of their mean size (0.15 eV without RPBE)", "signs": "agree"}, "in_rev-vdW-DF2": {"bonded": "N to 1 Mo", "bonded_on_the_clean_face": "N to 1 Mo (×2)", "bonds_to_the_slab_Å": {"N10–Mo(s)": [2.34]}, "own_bonds_Å": {"C1–N5": 1.46, "N5–C6": 1.46, "N5–N10": 1.45}, "bader_charge_e": -0.01, "bader_charges_e": {"C1": 0.32, "N5": -0.65, "C6": 0.3, "N10": -0.73}, "work_function_eV": {"the_layer_alone": 3.64, "with_it": 2.98}, "wavenumbers_cm-1": "52 69 94 131 140 209 283 317 387 420 492 523 784 949 1010 1060 1083 1113 1176 1213 1289 1381 1403 1422 1430 1439 1448 1552 2797 2831 2898 2974 3007 3019 3176 3293", "to_the_nearest_spectators_Å": ["H11–H(l) 2.08", "H12–H(l) 2.12", "N5–H(l) 2.74"], "structure_Å": "C1 0.00 0.00 4.48; H2 -0.37 -0.91 5.00; H3 -0.13 0.86 5.15; H4 1.07 -0.11 4.27; N5 -0.72 0.26 3.24; C6 -2.15 0.44 3.48; H7 -2.66 0.60 2.52; H8 -2.29 1.32 4.12; H9 -2.60 -0.45 3.99; N10 -0.55 -0.86 2.32; H11 -1.06 -1.69 2.68; H12 0.45 -1.10 2.34; Mo(s) -0.71 -0.79 -0.01; H(l) -2.00 -3.53 2.93; H(l) 2.32 -0.22 1.88; H(l) -1.22 2.78 2.27"}, "run_times": ["a search for a fragment's layers with the learned potential PET-MAD (128 atoms): 2,305 s on 16 vCPUs (AMD EPYC).", "anneals by molecular dynamics, and relaxations with a learned potential, and not DFT (88 atoms): 115 s on one shared H100.", "relaxations with a learned potential, and not DFT, 2 runs (88 to 100 atoms): 1 to 2 s each on one shared H100.", "rev-vdW-DF2 relaxation of a slab in our DFT code, 9 runs (88 to 100 atoms): 65 to 273 s each on 16 vCPUs (AMD EPYC, Intel Xeon).", "rev-vdW-DF2 single point on a slab in our DFT code, with a search for lower electronic states, 4 runs (88 to 100 atoms): 36 to 423 s each on 16 vCPUs (AMD EPYC).", "a search for a fragment's poses with the learned potential PET-MAD (76 atoms): 251 s on 16 vCPUs (AMD EPYC).", "a search for a fragment's poses among spectators with the learned potential PET-MAD (100 atoms): 313 s on 16 vCPUs (AMD EPYC).", "r²SCAN+rVV10 single point on a slab in our DFT code, with a search for lower electronic states, 2 runs (88 to 100 atoms): 205 to 230 s each on 16 vCPUs (AMD EPYC).", "optB88-vdW single point on a slab in our DFT code, with a search for lower electronic states, 2 runs (88 to 100 atoms): 41 to 71 s each on 16 vCPUs (AMD EPYC).", "RPBE single point on a slab in our DFT code, with a search for lower electronic states, 2 runs (88 to 100 atoms): 42 to 74 s each on 16 vCPUs (AMD EPYC).", "rev-vdW-DF2 force constants of an adsorbate by finite differences in our DFT code, 2 runs (100 atoms): 536 to 1,388 s each on 16 vCPUs (AMD EPYC, Intel Xeon)."]}